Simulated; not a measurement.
{"formula": "ZrBr4", "space_group": "P2/c", "property": "relaxed structure and formation energy", "method": {"name": "r²SCAN+rVV10", "program": "dft", "known_error": "On crystals of molecules or chains in our tests, it missed measured formation enthalpies by 0.07 eV per atom and volumes by 3% on average. Its competing phases and elements may have used any of our builds. Put on one zero, their energies agreed within 0.13 meV per atom in nine of ten, but about one magnetic run in fifty ended in another state."}, "notes": ["A learned potential took the relaxation's first steps, and DFT finished it. No distortion of lower symmetry was looked for, except any that an order of spins or orbitals brings, so the crystal may be unstable against one.", "The hull is built from a list of measured and predicted phases of these elements, in the same method. Most of those were relaxed by a learned potential and then loosely by DFT, which in a few left the potential's cell as it was.", "In our tests the cohesive energies of 22 transition metals missed by 0.4 eV per atom on average, and a compound carries its elements' errors in proportion.", "A label such as Br1 counts that element's sites, in the structure's order.", "The gap of a halide in r²SCAN+rVV10 is typically 25 to 35% too narrow, by our tests."], "structure": {"cell": {"a": 6.675, "b": 7.765, "c": 6.548, "beta": 108.82}, "sites": [["Zr", "2e", 0, 0.1627, 0.25], ["Br", "4g", 0.2343, 0.1122, 0.9957], ["Br", "4g", 0.2573, 0.3677, 0.4855]], "relaxed_in": "r²SCAN+rVV10", "before_relaxation": {"source": "a calculated one from the Open Quantum Materials Database", "space_group": "P2/c", "cell": {"a": 7.043, "b": 8.288, "c": 6.634, "beta": 108.72}, "sites": [["Zr", "2e", 0, 0.1542, 0.25], ["Br", "4g", 0.2223, 0.1044, 0.9966], ["Br", "4g", 0.2474, 0.3484, 0.4782]]}}, "values": {"formation_energy_eV_per_atom": -1.582, "energy_above_hull_meV_per_atom": 0, "cohesive_energy_eV_per_atom": 3.96, "band_gap_eV": 3.08, "gap_is_direct": false, "least_direct_gap_eV": 3.12, "density_g_per_cm3": 4.25, "volume_Å3_per_atom": 32.12, "magnetic_order": "none", "dimensions_of_bonding": 1, "is_polar": false, "nearest_neighbours_Å": {"Zr–Br": 2.48}, "neighbours": {"Zr": "6 Br (2 at 2.48, 2 at 2.66 and 2 at 2.82 Å) [ZrBr₆ octahedron, uneven bonds, angles 82 to 100°]", "Br1": "2 Zr at 2.66 and 2.82 Å (98° apart)", "Br2": "1 Zr at 2.48 Å"}, "lowest_mixture_of_other_formulas": [{"formula": "ZrBr5", "space_group": "P-1", "share_of_atoms": 0.6, "formation_energy_eV_per_atom": -1.289, "structure_is_from": "OQMD"}, {"formula": "ZrBr3", "space_group": "Pmmn", "share_of_atoms": 0.4, "formation_energy_eV_per_atom": -1.587}], "energy_above_that_mixture_meV_per_atom": -174}, "measured": ["Measured on ZrBr4 (Pa-3): cohesive energy 3.75 eV per atom (heats of formation).", "Measured on ZrBr4 (cubic, Pa-3): density 3.98 g/cm³ (298 K).", "Measured on ZrBr4 (phase not stated): density 3.98 g/cm³ (cubic).", "Measured on ZrBr4 (cubic, Pa-3): formation enthalpy -760.7 kJ/mol, or -1.577 eV/atom (298 K).", "Measured on ZrBr4 (cubic, Pa-3): formation enthalpy -760.7 kJ/mol (298 K).", "Measured on ZrBr4 (Pa-3): formation enthalpy -761 kJ/mol (298 K)."], "notes_on_the_results": {"notes": ["Through its 6 Br, Zr shares edges with 2 Zr.", "The strongest bonds, judged by their lengths, form chains, and the shortest contact between those is Br–Br at 3.79 Å.", "The formation energy is relative to ω-Zr (lower in r²SCAN+rVV10 than its usual form) and solid Br₂.", "No moments survive from a start with parallel spins.", "The band gap is indirect, from Γ to a point near k = (0.33, 0.11, −0.51). The least direct gap lies at a point near k = (0.37, 0, −0.45). Here k is in the reciprocal axes of the conventional cell."]}, "run_times": {"relaxation_and_ground_state": ["The learned potential PET-MAD, first guess at the structure, which DFT may not use (10 atoms): 11 s on 4 vCPUs (Intel Xeon).", "r²SCAN+rVV10 single point (10 atoms, 36 k-points, spin-polarised): 17 s on 4 vCPUs (Intel Xeon).", "r²SCAN+rVV10 relaxation, 2 runs (10 atoms): 4 s (120 k-points, 2 steps) and 8 s (36 k-points, 9 steps) on 16 vCPUs (AMD EPYC).", "r²SCAN+rVV10 single point with band energies, 2 runs (10 atoms, 36 k-points): 10 s (bands at 99 k-points) and 11 s (bands at 41 k-points) on 16 vCPUs.", "r²SCAN+rVV10 single point with band energies (10 atoms, 36 k-points, bands at 15 k-points): 15 s on 4 vCPUs (Intel Xeon).", "Together these used 12 vCPU-minutes."]}}